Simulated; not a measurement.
{"formula": "BaPd4Sn12", "space_group": "Im-3", "property": "electric field gradients and quadrupole couplings", "method": {"name": "r²SCAN", "program": "our DFT code", "known_error": "In our tests on 74 crystals, 83 quadrupole couplings of various elements lay typically 10% from the measured ones, and within 25% four times in five, though small ones can be far off."}, "notes": ["The gradients are for atoms at rest. Vzz is the tensor's principal value of largest size. A coupling is the size of eQVzz/h, for the isotope's tabulated quadrupole moment Q (Stone, IAEA, INDC(NDS)-0833, 2021).", "Spin–orbit coupling is left out, which can move the gradients at and beside Sn. In our tests it moved some heavy elements' by next to nothing, and Bi's in Bi₂Se₃ by over half.", "The gradient at Pd is what is left of large parts that cancel. In our repeats of gradients over 0.3 × 10²¹ V/m² that passed our other checks, our DFT code's and VASP's sizes differed by over a quarter at 3 of 36 sites of Pd and 12 of 55 of Pt.", "The remaining notes are on the crystal's structure and ground state.", "r²SCAN puts grey tin, the reference for Sn, about 0.1 eV per atom too far below white tin, the metal (against the real difference in Mehl et al., arXiv:2010.07168). So a metal's formation energy can be about 0.1 eV too high for each Sn atom, as our fit to measured intermetallics also finds, with a wide scatter. That changes its energy above the hull only where elemental Sn is a competing phase."], "caution": "Some of these results are doubtful; see the notes after them.", "values": {"sites": {"Ba": {"Vzz_1e21_V_per_m2": 0.0}, "Pd": {"Vzz_1e21_V_per_m2": 0.62, "asymmetry": 0.0, "Vzz_axis": "along ⟨111⟩", "isotope": "105Pd", "quadrupole_coupling_size_MHz": 9.95, "highest_NQR_line_MHz": 2.99}, "Sn": {"Vzz_1e21_V_per_m2": 10.8, "asymmetry": 0.26}}}, "structure": {"cell": {"a": 9.511}, "sites": [["Ba", "2a", 0, 0, 0], ["Pd", "8c", 0.25, 0.25, 0.25], ["Sn", "24g", 0, 0.1614, 0.347]], "relaxed_in": "r²SCAN", "starting_structure": "a calculated one from the Alexandria database"}, "ground_state": {"method": "r²SCAN", "program": "our DFT code", "energy_above_hull_meV_per_atom": 30, "magnetic_order": "none"}, "notes_on_the_results": {"notes": ["Among the atoms of Pd, Vzz lies along 4 different directions.", "By Löwdin's projections, Pd's d orbitals hold 9.31 electrons, and dxy + dx²−y² − (dxz + dyz)/2 − dz² is −0.05, with z along the axis of Vzz. These counts move charge from anions to cations, so they compare only between sites with like neighbours, and to about 0.03 electron. A positive imbalance makes Vzz more positive, but uneven p orbitals, which aren't counted, often outweigh it.", "At Sn, a coarser mesh of k-points may change the gradient by up to a quarter, or by 0.04 × 10²¹ V/m² where it is small."]}, "run_times": {"this_property": ["Our DFT code, r²SCAN single point with electric field gradients (17 atoms, 8×8×8 k-mesh): 28 s on 16 vCPUs (Intel Xeon).", "Our DFT code, r²SCAN single point with electric field gradients (17 atoms, 6×6×6 k-mesh): 60 s on 4 vCPUs (Intel Xeon).", "Our DFT code, r²SCAN single point (17 atoms, 6×6×6 k-mesh): 55 s on 4 vCPUs (Intel Xeon).", "Together these used 15 vCPU-minutes."]}}